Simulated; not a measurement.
{"formula": "AgMo(SO4)2", "space_group": "C2/m", "property": "effective masses", "method": {"name": "r²SCAN+U without spin–orbit coupling or phonons, as the bare bands' conductivity masses, averaged over each edge's carriers at 300 K", "program": "The DFT code and BoltzTraP2 26.3.1", "known_error": "We have no test on magnets or on bands as narrow as its electrons' and holes', whose masses depend strongly on the functional and the U, and whose real carriers often hop as small polarons."}, "notes": ["A carrier's mass is the harmonic mean over directions.", "The distance to the next band is the least at one k-point, among the states within 0.1 eV of the edge.", "The masses are averaged over magnetic domains.", "The moments are held in their order, which a real crystal may have lost at 300 K. Another order, even of nearly the same energy, can halve or double a heavy mass.", "These masses can depend strongly on the U, and with the same U two codes differed by a quarter in one of our tests. Real carriers in such a crystal may hop as small polarons, which are left out.", "The remaining notes are on the crystal's structure and ground state.", "The gap in r²SCAN+U may be too narrow, but a U on Mo or W can also open a gap in a crystal that is really a metal.", "r²SCAN+U can choose the wrong magnetic order, or give one to a crystal that really has none."], "values": {"electron_mass_mₑ": 3.4, "electron_masses_by_direction_mₑ": {"along b": 2.1, "at 15° from [10−1]": 3.3, "at 21° from [101]": 11}, "electron_density_of_states_mass_mₑ": 4.8, "effective_density_of_conduction_states_at_300_K_per_cm3": 2.6e+20, "distance_to_the_next_conduction_band_of_its_spin_eV": 0.01, "hole_mass_mₑ": 8.4, "hole_masses_by_direction_mₑ": {"at 11° from c": 4.6, "along b": 11, "at 11° from the normal to the bc plane": 19}, "hole_density_of_states_mass_mₑ": 8.0, "effective_density_of_valence_states_at_300_K_per_cm3": 5.6e+20, "distance_to_the_next_valence_band_of_its_spin_eV": 0.03}, "structure": {"cell": {"a": 8.206, "b": 5.316, "c": 7.377, "beta": 90.01}, "sites": [["Ag", "2a", 0, 0, 0], ["Mo", "2c", 0, 0, 0.5], ["S", "4i", 0.3586, 0, 0.7225], ["O", "4i", 0.2503, 0, 0.5619], ["O", "4i", 0.276, 0, 0.8949], ["O", "8j", 0.0336, 0.2726, 0.2916]], "relaxed_in": "r²SCAN+U (U = 2.7 eV on Mo)", "starting_structure": "a calculated one from the Alexandria database"}, "ground_state": {"method": "r²SCAN+U", "program": "dft", "energy_above_hull_meV_per_atom": 0, "magnetic_order": "antiferromagnetic"}, "notes_on_the_results": {"notes": ["The magnetic cell is twice as large as the crystal's primitive cell. That folds the bands, so the next band can be the same one, brought from another wavevector.", "The remaining notes are on the crystal's structure and ground state.", "The crystal's relaxation began in space group P-3m1 with 12 atoms in the primitive cell, and didn't keep that symmetry."]}, "run_times": {"this_property": ["r²SCAN+U single point with band energies, 5 runs (24 atoms, 128 k-points, spin-polarised): from 1.8 min (bands at 85 k-points) to 5.8 min (bands at 320 k-points) on 16 vCPUs (Intel Xeon), summing to 19 min.", "BoltzTraP2, band interpolation and Boltzmann transport (24 atoms, 20 bands, 607 irreducible k-points): 16 s on 4 vCPUs (AMD EPYC).", "Together these used 5.0 vCPU-hours."]}}